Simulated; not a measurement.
{"formula": "CH7N9", "space_group": "P2_1/c", "property": "Bader charges", "method": {"name": "r²SCAN+rVV10, with Bader's analysis of the density", "program": "our DFT code", "known_error": "In our tests on over 100 crystals, our DFT code's and VASP's mean charges of an element differed by 0.01 e in the median, and by about 0.3 e at most, in perchlorates, where our DFT code's match a calculation with all the electrons."}, "notes": ["Sites are numbered by element in the order of the structure's list, and are given only where an element's atoms differ by 0.05 e or more.", "A Bader charge is not an oxidation state: in a salt it's usually smaller, and in an alloy it also counts how the atoms share the space.", "Our own script averages the atoms' charges, and gives any maximum of the density on a bond between two like atoms of a non-metal or metalloid to those atoms.", "The remaining notes are on the crystal's structure and ground state.", "In a crystal of molecules, the gap in r²SCAN+rVV10 was typically 35 to 45% narrower than by G₀W₀ in our tests."], "values": {"mean_charges_e": {"C": 1.84, "H": 0.47, "N": -0.57}, "charges_of_unlike_sites_e": {"H1": 0.51, "H2": 0.51, "H3": 0.41, "H4": 0.48, "H5": 0.49, "H6": 0.41, "H7": 0.5, "N1": -1.35, "N2": -1.32, "N3": -0.7, "N4": -0.94, "N5": -0.18, "N6": -0.15, "N7": -0.16, "N8": -0.17, "N9": -0.16}, "mean_basin_volumes_Å3": {"C": 4.1, "H": 3.1, "N": 13.9}}, "structure": {"cell": {"a": 8.169, "b": 6.81, "c": 12.659, "beta": 118.65}, "sites": [["C", "4e", 0.0557, 0.0989, 0.3998], ["H", "4e", 0.0238, 0.1833, 0.6435], ["H", "4e", 0.133, 0.6821, 0.6872], ["H", "4e", 0.1899, 0.028, 0.0466], ["H", "4e", 0.2126, 0.5804, 0.2339], ["H", "4e", 0.2109, 0.6505, 0.9682], ["H", "4e", 0.266, 0.0178, 0.9479], ["H", "4e", 0.3148, 0.1566, 0.5376], ["N", "4e", 0.0853, 0.5935, 0.9085], ["N", "4e", 0.1077, 0.6716, 0.1809], ["N", "4e", 0.167, 0.0783, 0.9649], ["N", "4e", 0.1937, 0.2181, 0.473], ["N", "4e", 0.2707, 0.2311, 0.2505], ["N", "4e", 0.3258, 0.047, 0.2665], ["N", "4e", 0.402, 0.1614, 0.8355], ["N", "4e", 0.4615, 0.7198, 0.0954], ["N", "4e", 0.4916, 0.0398, 0.362]], "relaxed_in": "r²SCAN+rVV10", "starting_structure": "a measured one from the Crystallography Open Database"}, "ground_state": {"method": "r²SCAN+rVV10", "program": "our DFT code", "energy_above_hull_meV_per_atom": 202, "magnetic_order": "none"}, "notes_on_the_results": {"notes": ["The basins leave out 2% of the cell, where the density is under 0.001 electrons per bohr³.", "The remaining notes are on the crystal's structure and ground state.", "Its volume ends 5% smaller than in the measured structure from which it began. The calculation leaves out thermal and zero-point expansion."]}, "run_times": {"this_property": ["Our DFT code, r²SCAN+rVV10 single point with Bader charges (68 atoms, 60 k-points): 32 s on 16 vCPUs (AMD EPYC)."]}}